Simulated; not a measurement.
{"formula": "Mg8PdAu2", "space_group": "C2/m", "property": "relaxed structure and formation energy", "method": {"name": "r²SCAN", "program": "our DFT code", "known_error": "On alloys and other crystals with few anions or none in our tests, it missed measured formation enthalpies by 0.05 eV per atom and volumes by 1.5% on average. Its competing phases and elements may have used any of our builds. Put on one zero, their energies agreed within 0.13 meV per atom in nine of ten, but about one magnetic run in fifty ended in another state."}, "notes": ["A learned potential took the relaxation's first steps, and DFT finished it. No distortion of lower symmetry was looked for, except any that an order of spins or orbitals brings, so the crystal may be unstable against one.", "The values with spin–orbit coupling rest on a further run, with no atom moved. All the others leave it out. In our tests on six compounds, our DFT code and VASP differed by 0.01 eV per atom on average in the coupling's effect on the formation energy.", "The hull is built from a list of measured and predicted phases of these elements, in the same method. Most of those were relaxed by a learned potential and then loosely by DFT, which in a few left the potential's cell as it was.", "In our tests the cohesive energies of 22 transition metals missed by 0.4 eV per atom on average, and a compound carries its elements' errors in proportion.", "The states at the Fermi level are averaged over about 0.1 eV.", "A label such as Mg1 counts that element's sites, in the structure's order.", "The formation energy is relative to hcp Mg, fcc Pd (ferromagnetic in r²SCAN, unlike the real metal; the moments lower that metal by about 10 meV per Pd atom) and fcc Au.", "Our list of phases has no other structure of this formula, so none was compared."], "values": {"formation_energy_eV_per_atom": -0.428, "energy_above_hull_meV_per_atom": 32, "cohesive_energy_eV_per_atom": 2.67, "band_gap_eV": 0.0, "states_at_fermi_level_per_eV_per_atom": 0.32, "unenhanced_sommerfeld_coefficient_mJ_per_K2_per_mol_of_atoms": 0.75, "density_g_per_cm3": 5.44, "volume_Å3_per_atom": 19.29, "magnetic_order": "none", "formation_energy_with_spin_orbit_eV_per_atom": -0.438, "band_gap_with_spin_orbit_eV": 0.0, "states_at_fermi_level_with_spin_orbit_per_eV_per_atom": 0.32, "dimensions_of_bonding": 3, "is_polar": false, "nearest_neighbours_Å": {"Mg–Pd": 2.69, "Mg–Au": 2.73}, "neighbours": {"Mg1": "1 Pd at 2.69 Å, 2 Au at 2.79 Å and 6 Mg at 2.98 to 3.06 Å", "Mg2": "1 Pd at 2.70 Å, 3 Au (1 at 2.73 and 2 at 2.90 Å) and 8 Mg at 3.01 to 3.36 Å", "Mg3": "3 Au (1 at 2.74 and 2 at 2.98 Å) and 8 Mg at 3.01 to 3.25 Å", "Mg4": "1 Au at 2.74 Å, 2 Pd at 2.79 Å and 8 Mg at 2.98 to 3.45 Å [1 more Au at 3.41 Å]", "Pd": "8 Mg (2 at 2.69, 2 at 2.70 and 4 at 2.79 Å) [distorted cube]", "Au": "9 Mg at 2.73 to 2.98 Å"}, "lowest_mixture_of_other_formulas": [{"formula": "Mg3Au", "space_group": "P6_3cm", "share_of_atoms": 0.727, "formation_energy_eV_per_atom": -0.434, "structure_is_from": "the Materials Project"}, {"formula": "Mg2Pd", "space_group": "Fd-3m", "share_of_atoms": 0.273, "formation_energy_eV_per_atom": -0.528, "structure_is_from": "the Materials Project"}], "energy_above_that_mixture_meV_per_atom": 32}, "structure": {"cell": {"a": 15.324, "b": 4.591, "c": 6.513, "beta": 112.14}, "sites": [["Mg", "4i", 0.1026, 0, 0.4387], ["Mg", "4i", 0.164, 0, 0.9358], ["Mg", "4i", 0.3109, 0, 0.7325], ["Mg", "4i", 0.4782, 0, 0.2205], ["Pd", "2a", 0, 0, 0], ["Au", "4i", 0.3193, 0, 0.3197]], "relaxed_in": "r²SCAN", "before_relaxation": {"source": "a calculated one from the Alexandria database", "space_group": "C2/m", "cell": {"a": 15.365, "b": 4.58, "c": 6.712, "beta": 113.1}, "sites": [["Mg", "4i", 0.1008, 0, 0.4374], ["Mg", "4i", 0.1647, 0, 0.9324], ["Mg", "4i", 0.313, 0, 0.7335], ["Mg", "4i", 0.4769, 0, 0.2176], ["Pd", "2a", 0, 0, 0], ["Au", "4i", 0.3184, 0, 0.3232]]}}, "notes_on_the_results": {"notes": ["The relaxed crystal is itself among the listed phases, one from Alexandria.", "No moments survive from a start with parallel spins."]}, "run_times": {"relaxation_and_ground_state": ["The learned potential PET-MAD, first guess at the structure, which DFT may not use (11 atoms): 18 s on 4 vCPUs (AMD EPYC).", "Our DFT code, r²SCAN single point, 2 runs (11 atoms): 12 s (160 k-points, light settings) and 17 s (48 k-points, spin-polarised) on 4 vCPUs (AMD EPYC).", "Our DFT code, r²SCAN single point, 2 runs (11 atoms): 9 s (160 k-points, spin-polarised, light settings) and 12 s (432 k-points) on 16 vCPUs (AMD EPYC).", "Our DFT code, r²SCAN relaxation, 2 runs (11 atoms): 15 s (200 k-points, 6 steps) and 20 s (432 k-points, 4 steps) on 16 vCPUs (AMD EPYC).", "Our DFT code, r²SCAN single point with band energies (11 atoms, 243 k-points, bands at 296 k-points): 13 s on 16 vCPUs (AMD EPYC).", "Our DFT code, r²SCAN single point with density of states (11 atoms, 135 k-points, 1,080-point k-mesh for the density of states): 11 s on 16 vCPUs (AMD EPYC).", "Our DFT code, r²SCAN+SOC single point with density of states (11 atoms, 135 k-points, 1,080-point k-mesh for the density of states): 48 s on 16 vCPUs (AMD EPYC).", "Together these used 37 vCPU-minutes."]}}